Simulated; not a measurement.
{"formula": "AgRuO4", "space_group": "I4_1/a", "property": "electronic permittivity and Born charges", "method": {"name": "HSE06 perturbation theory, with the ions held, on the structure from r²SCAN, in its magnetic order and averaged over that order's domains", "program": "dft", "known_error": "In our tests of HSE06 on 15 magnetic insulators, beside four in which it gave no value or didn't finish, the electronic permittivity was typically 6% from the measured one, and no crystal's mean error was much over 10%, except in two compounds of Eu, whose values were 20 and 51% too high, but no tested crystal had a moment on a 4d or 5d metal."}, "notes": ["HSE06, or a U, can also open a gap in a crystal that is really a metal, and an insulator's response then doesn't apply to it.", "The indices and the reflectance, at normal incidence, hold well below the gap and above the vibrations, and the polarisability is by Clausius and Mossotti's relation. A single permittivity is a mean over directions, and the single index and the reflectance follow from the mean electronic permittivity. The principal indices are listed lowest first, and the birefringence is their spread.", "Tensors have x along a and y in the plane of a and b, and a Born tensor is that of the atom at its site's listed position, with a row for each direction of the field.", "The structure's stability wasn't tested in HSE06.", "The remaining notes are on the crystal's structure and ground state.", "Without a U, r²SCAN can turn an insulating oxide or halide with moments into a metal.", "r²SCAN can give a metal moments that are too large, or that the real one lacks, and can choose the wrong order."], "caution": "Some of these results are doubtful; see the notes after them.", "values": {"electronic_permittivity": 7.33, "refractive_index": 2.71, "principal_refractive_indices": [2.653, 2.653, 2.811], "birefringence": 0.157, "reflectance_below_the_gap": 0.212, "electronic_polarisability_Å3_per_formula_unit": 12.6, "electronic_permittivity_tensor": [[7.04, 0, 0], [0, 7.04, 0], [0, 0, 7.9]], "born_charges_e": [{"site": "Ag", "mean": 1.15, "tensor": [[1.34, 0.02, 0], [-0.02, 1.34, 0], [0, 0, 0.76]]}, {"site": "Ru", "mean": 4.25, "tensor": [[3.8, -0.07, 0], [0.07, 3.8, 0], [0, 0, 5.14]]}, {"site": "O", "mean": -1.35, "tensor": [[-1.09, 0.69, -0.8], [0.67, -1.48, 0.68], [-0.15, 1.21, -1.48]]}]}, "structure": {"origin_choice": 2, "cell": {"a": 5.134, "c": 11.762}, "sites": [["Ag", "4a", 0, 0.25, 0.125], ["Ru", "4b", 0, 0.25, 0.625], ["O", "16f", 0.1514, 0.0077, 0.7047]], "relaxed_in": "r²SCAN", "starting_structure": "a calculated one from the Materials Project"}, "ground_state": {"method": "r²SCAN", "program": "dft", "energy_above_hull_meV_per_atom": 15, "magnetic_order": "antiferromagnetic"}, "notes_on_the_results": {"notes": ["The crystal has no gap in r²SCAN, and a separate run found one of 0.77 eV in HSE06. In our tests on eight semiconductors of Ru or Ir, HSE06's gaps were 0.3 eV wider than measured on average, and r²SCAN's were the nearer in six.", "Where the gap without exact exchange is narrow or closed, as it is here, HSE06's electronic permittivity can be far off.", "The remaining notes are on the crystal's structure and ground state.", "In its magnetic order, a distortion strains the crystal by up to 0.3%, which is averaged out in the structure that is given."]}, "run_times": {"this_property": ["HSE06 single point (24 atoms, 36 k-points, spin-polarised): 86 s on 16 vCPUs (AMD EPYC).", "HSE06 DFPT permittivity and Born charges with their ground state (24 atoms, 36 k-points, further k-points of its own for the field's response, spin-polarised): 38 min on 32 vCPUs (Intel Xeon).", "Together these used 21 vCPU-hours."]}}